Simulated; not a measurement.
{"step": "Sc(acac)* → Sc(CH3C(O)CHC(CH2)O)* + H*", "abbreviations": {"acac": "acetylacetonate, C5H7O2"}, "face": "ScSi(010)", "about": "Part of a network of reactions for the thermal atomic layer deposition of ScSi on itself. The slab was cut from the crystal at rev-vdW-DF2's lattice (a = 3.975, b = 9.870, c = 3.658 Å), and is 7.6 Å thick, with its lowest 50% of atoms held and Sc and Si outermost. In rev-vdW-DF2 it had the lowest surface energy of 26 endings of 9 low-index faces that aren't polar, each in its smallest cell, at chemical potentials midway between those of the film's equilibria with its two neighbouring solids. In rev-vdW-DF2's tests of this slab with Cl, CO and an adatom, a finer k-mesh than the energies' moved an energy of adsorption by up to 0.01 eV (0.6%), a wider cell (where the site was the same) by 0.007 eV (0.3%), and more held layers by 0.02 eV (1.1%), where the percentages are of those energies' mean size. Its low work function can bring the program's warning of density in the vacuum, but 7.5 Å more vacuum moved the energies of HN(CH₃)₂, CH₃ and Br by at most 0.001 eV (0.1% of their binding).", "method": "Plane-wave PAW DFT in our DFT code. rev-vdW-DF2 made the structures and vibrations, from starts that learned potentials proposed, and r²SCAN+rVV10, optB88-vdW and RPBE are single points on those structures. optB88-vdW is close kin to rev-vdW-DF2, so their agreement shows little, and RPBE has no dispersion, so it binds large fragments too weakly. A star marks what is adsorbed. Each fragment is alone in its cell on a clean face, where a film that grows is crowded and rough. Energies are electronic, with no zero-point energy unless they say so. The slab is Sc32Si32, with its lowest 32 atoms held, in a cell of 1.16 nm² by 25 Å, with a dipole correction. Its k-mesh is 2×2 shifted for structures and 3×3 for energies, which are extrapolated from a Gaussian smearing of 0.2 eV. Each energy had a search for lower electronic states. rev-vdW-DF2's also tested for a magnet, and the other methods have spin only where it found one. Wavenumbers are with the slab held still, so by the reduced mass the stretch of a bond to one of its atoms is too low, by up to about half where that atom is much the lighter. Reactants and products are each at their lowest found, and apart, from runs that aren't among those timed here. Atoms count as bonded within 1.22 times the sum of their covalent radii plus 0.1 Å, and hollows of different stacking aren't told apart.", "search": "The learned potential PET-MAD began 18 scans and 40 guesses with the bonds half made, and refined the lowest, which it also tried at 24 other places. Another learned potential climbed from 32 copies of the lowest tops. DFT tried 2 of the lowest paths, and a lower one may exist. Moves between sites and conformers are taken to be faster than the step. One calculator jumped between all these structures, which is the likely cause of any warning on its trajectory's energy.", "known_errors": ["Against 15 barriers of small molecules on Ru, Rh, Ir and NiAl, derived from measurements (three are those of functionals that match molecular beams, one of them RPBE), the mean absolute error was 0.41 eV (46% of the mean size) in rev-vdW-DF2, 0.50 (55%) in r²SCAN+rVV10, 0.35 (39%) in optB88-vdW and 0.16 (18%) in RPBE. On average rev-vdW-DF2 put the 7 from the gas 0.56 eV (77%) too low, the 5 splittings on the surface 0.29 eV (31%) too low and the 3 recombinations 0.28 eV (22%) too high. In rev-vdW-DF2, 29 differences between them of over 0.2 eV (0.87 on average) were 58% off, and 86% had the right sign. So rev-vdW-DF2 missed our pass mark (0.2 eV and 25%, with differences under 50% off and 85% right in sign). RPBE met it. Trends between faces are barely tested. No measured case had a halogen, a precursor or a large ligand, or was on Mo or a silicide.", "In all 26 whole reactions that were checked against tabulated enthalpies (of metal halides, carbonyls and RuO₄), all four methods put the way from the gaseous precursor to the film too far uphill, by a mean 1.6 to 1.9 eV a molecule (47% to 57% of the mean size). Their spread doesn't show this error, and how it's shared among the steps is unknown.", "A random 162 steps were searched again on PET-MAD alone, about three times as hard and from another seed. In rev-vdW-DF2 its top was over 0.1 eV lower (about 14% of a typical barrier) in 24, and that much higher in 11. Only 10 of the lower ones were converged saddles that lead to the products, and those were at most 0.5 eV lower.", "As a test of the program alone, VASP made r²SCAN+rVV10 single points on the same structures for 1099 steps of smaller fragments without spin. Its barriers differed from our DFT code's by a mean 0.004 eV (0.6% of their mean size), and by at most 0.03."], "outcome": "The top is a saddle that was converged on DFT's forces, with a negative curvature along its mode. DFT relaxations from its two sides gave the structures before and after it. Those could stop at 0.05 eV/Å, so either may be a shelf and no true minimum.", "top_above_the_reactants_eV": {"rev-vdW-DF2": 0.8, "r²SCAN+rVV10": 0.91, "optB88-vdW": 0.81, "RPBE": 0.98, "range": "0.18 eV, 21% of their mean size (0.11 eV without RPBE)"}, "reaction_energy_eV": {"rev-vdW-DF2": 0.2, "r²SCAN+rVV10": 0.3, "optB88-vdW": 0.1, "RPBE": 0.79, "range": "0.69 eV, 199% of their mean size (0.20 eV without RPBE)", "signs": "agree"}, "rates": {"about": "By transition-state theory, at kT/h over the highest in free energy of the top and the two sides, with no tunnelling, diffusion or count of equivalent paths. Where two fragments meet, a constant is per site, and is to be multiplied by both coverages. The adsorbate's atoms vibrate harmonically on a rigid slab, with imaginary modes and those under 50 cm⁻¹ raised to that, which understates the entropy of what is loosely bound.", "°C": [200, 300, 400], "forward": {"rev-vdW-DF2_zero_point_change_to_the_top_eV": -0.16, "rev-vdW-DF2_prefactor_over_the_top_at_300_°C_per_s": "2.4e+12", "log10_rate_constant_per_s": {"rev-vdW-DF2": [5.5, 6.7, 7.6], "r²SCAN+rVV10": [4.3, 5.7, 6.8], "optB88-vdW": [5.4, 6.6, 7.5], "RPBE": [3.5, 5.1, 6.2], "range": [2.0, 1.6, 1.4], "range_without_RPBE": [1.2, 1.0, 0.8]}}, "backward": {"rev-vdW-DF2_zero_point_change_to_the_top_eV": 0.05, "rev-vdW-DF2_prefactor_over_the_top_at_300_°C_per_s": "3.2e+13", "log10_rate_constant_per_s": {"rev-vdW-DF2": [6.5, 7.7, 8.6], "r²SCAN+rVV10": [6.4, 7.6, 8.5], "optB88-vdW": [5.4, 6.8, 7.8], "RPBE": [10.8, 11.3, 11.7], "range": [5.4, 4.5, 3.9], "range_without_RPBE": [1.1, 0.9, 0.8]}}}, "in_rev-vdW-DF2": {"apart": {"Sc(acac)*": "Sc to 4 Sc and 1 Si; O to 1 Sc (×2)", "Sc(CH3C(O)CHC(CH2)O)*": "Sc to 2 Sc and 1 Si; C to 1 Sc (×2); O to 1 Sc (×2); C to 2 Sc", "H*": "H to 2 Sc"}, "along_the_path": {"before": {"eV_against_the_top_on_the_structures_mesh": -0.78, "parting_C2–H3_Å": 1.1, "bonded": "Sc to 4 Sc and 1 Si; O to 1 Sc (×2)"}, "top": {"eV_against_the_top_on_the_structures_mesh": 0.0, "parting_C2–H3_Å": 1.58, "bonded": "Sc to 4 Sc and 1 Si; O to 1 Sc (×2)"}, "after": {"eV_against_the_top_on_the_structures_mesh": -1.16, "parting_C2–H3_Å": 3.67, "bonded": "Sc to 4 Sc and 1 Si; H to 1 Sc; O to 1 Sc (×2)"}}, "at_the_top": {"bonds_to_the_slab_Å": {"Sc1–Si(s)": [2.62], "Sc1–Sc(s)": [3.25, 3.26, 3.3, 3.42], "O7–Sc(s)": [2.0], "O15–Sc(s)": [2.08]}, "own_bonds_Å": {"Sc1–C2": 2.54, "Sc1–H3": 2.04, "Sc1–C6": 2.15, "C2–C6": 1.43, "Sc1–O7": 2.21, "C6–O7": 1.36, "Sc1–C8": 2.4, "C6–C8": 1.47, "Sc1–C10": 2.48, "C8–C10": 1.39, "C10–C11": 1.5, "Sc1–O15": 2.17, "C10–O15": 1.35}, "bader_charge_e": -0.65, "bader_charges_e": {"Sc1": 1.35, "C2": -0.08, "C6": 0.41, "O7": -1.22, "C8": -0.13, "C10": 0.51, "C11": 0.03, "O15": -1.25}, "work_function_eV": {"clean": 2.93, "with_it": 2.78}, "d_band_centre_of_the_bonded_atoms_when_clean_eV": 1.38, "largest_move_of_a_slab_atom_Å": 0.18, "wavenumbers_cm-1": "1016i 60 80 88 133 137 168 176 180 249 272 299 326 345 380 441 483 490 547 625 657 780 885 923 958 987 1000 1018 1053 1143 1254 1267 1306 1318 1355 1414 1416 1426 1493 2930 2979 3013 3038 3067 3097", "structure_Å": "Sc1 0.00 0.00 2.06; C2 1.32 1.65 3.48; H3 0.20 2.00 2.42; H4 0.84 1.95 4.41; H5 1.99 2.40 3.04; C6 1.71 0.28 3.34; O7 2.21 -0.03 2.10; C8 1.05 -0.80 4.07; H9 0.89 -0.66 5.14; C10 0.49 -1.95 3.51; C11 -0.07 -3.06 4.34; H12 -1.11 -3.29 4.04; H13 0.52 -3.98 4.17; H14 -0.04 -2.83 5.42; O15 0.38 -2.13 2.18; Si(s) -0.05 0.02 -0.56; Sc(s) 0.19 -2.66 0.18; Sc(s) -0.30 2.66 0.13; Sc(s) -2.74 0.06 0.01; Sc(s) 2.63 0.03 0.15"}}, "run_times": ["a search for a fragment's poses with the learned potential PET-MAD (79 atoms): 569 s on 16 vCPUs (Intel Xeon).", "a search for a step's saddles with the learned potential PET-MAD (79 atoms): 544 s on 16 vCPUs (AMD EPYC).", "rev-vdW-DF2 search for a saddle and its ends in our DFT code, with the learned potential PET-MAD choosing the steps (79 atoms): 2,475 s on 16 vCPUs (AMD EPYC).", "rev-vdW-DF2 relaxation of a slab in our DFT code (64 atoms): 66 s on 16 vCPUs (Intel Xeon).", "rev-vdW-DF2 single point on a slab in our DFT code, with a search for lower electronic states, 3 runs (64 to 79 atoms): 26 to 506 s each on 16 vCPUs (AMD EPYC, Intel Xeon).", "r²SCAN+rVV10 single point on a slab in our DFT code, with a search for lower electronic states, 2 runs (64 to 79 atoms): 99 to 406 s each on 16 vCPUs (AMD EPYC, Intel Xeon).", "optB88-vdW single point on a slab in our DFT code, with a search for lower electronic states, 2 runs (64 to 79 atoms): 34 to 74 s each on 16 vCPUs (AMD EPYC, Intel Xeon).", "RPBE single point on a slab in our DFT code, with a search for lower electronic states, 2 runs (64 to 79 atoms): 31 to 48 s each on 16 vCPUs (AMD EPYC, Intel Xeon).", "searches for saddles and their ends with a learned potential, and not DFT (79 atoms): 22 s on one shared H100.", "rev-vdW-DF2 force constants of an adsorbate by finite differences in our DFT code, 3 runs (79 atoms): 709 to 1,104 s each on 16 vCPUs (AMD EPYC)."]}